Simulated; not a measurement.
{"formula": "Ca4Bi2O9", "space_group": "P-3c1", "property": "pair of antisites", "of": {"defect": "Bi and Ca on each other's sites", "charge": 0}, "method": {"name": "r²SCAN supercell, relaxed in a fixed cell", "program": "dft", "known_error": "It wasn't checked against measurement; in our tests larger cells changed it by up to 0.52 eV, and may change it by more where the two atoms aren't neighbours or leave their sites."}, "notes": ["Two nearby atoms of unlike elements, from among Bi and Ca, were exchanged in a supercell of 90 atoms that repeats every 10.0 Å, and all atoms were relaxed in the fixed cell.", "Only the neutral defect was calculated, though in a crystal with a gap a charged one may cost less.", "An element's sites are numbered in the order in which the structure lists them.", "The values leave out spin–orbit coupling.", "The remaining notes are on the crystal's structure and ground state.", "The gap in r²SCAN is typically 20 to 30% too narrow, by our tests."], "values": {"energy_to_exchange_two_nearby_atoms_eV": 1.82}, "structure": {"cell": {"a": 5.753, "c": 15.122}, "sites": [["Ca", "4d", "1/3", "2/3", 0.0227], ["Ca", "4d", "1/3", "2/3", 0.3075], ["Bi", "4c", 0, 0, 0.1451], ["O", "6f", 0.2689, 0, 0.25], ["O", "12g", 0.0387, 0.3432, 0.9125]], "relaxed_in": "r²SCAN", "starting_structure": "a calculated one from the Alexandria database"}, "ground_state": {"method": "r²SCAN", "program": "dft", "energy_above_hull_meV_per_atom": 7, "magnetic_order": "none"}, "notes_on_the_results": {"notes": ["The cheapest pair is Bi–Ca2 (3.40 Å), whose exchange takes 1.82 eV.", "The mean distance to the atoms that were nearest to each site goes from 2.14 to 2.37 Å with Ca on Bi's site (6 O, which end at 2.22 to 2.57 Å) and from 2.34 to 2.14 Å with Bi on Ca2's site (6 O, which end at 2.05 to 2.22 Å). The distances that shorten by 0.4 Å or more, to under 3.6 Å, are 3 O–O from 3.68 to 3.23 Å.", "The crystal's gap in r²SCAN is 2.09 eV, and the swap leaves 12.0 electrons in it, about 0.6 eV above the valence band (from 0.4 to 0.8 eV in this cell). Further filled levels lie up to about 0.2 eV above the valence band.", "A learned potential (PET-OMat) gave DFT its first guesses, and found no other low minimum by pushing the atoms around this pair, leaving aside any in which it goes back. Also relaxed: Bi–Ca1 (3.80 Å), 1.06 eV higher. A further pair was relaxed only with that potential, which puts Bi–Ca1 (4.18 Å) higher, though it can misrank them.", "The remaining notes are on the crystal's structure and ground state.", "The crystal lies 7 meV per atom above another structure of this formula, one built by analogy with a form of Ca₄Nb₂O₉, in space group P2_1/c."]}, "run_times": {"this_property": ["The learned potential PET-OMat, relaxations of a supercell with an antisite pair (90 atoms, 3 defect positions): 50 s on 16 vCPUs (AMD EPYC).", "r²SCAN relaxation in a fixed cell, 3 runs (90 atoms, 2×2×2 k-mesh): from 44 s (5 steps) to 56 s (6 steps) on 16 vCPUs (AMD EPYC), summing to 2.4 min.", "r²SCAN single point, 5 runs (90 atoms): from 51 s (2×2×2 k-mesh, spin-polarised) to 65 s (18 k-points) on 16 vCPUs (AMD EPYC), summing to 4.7 min.", "r²SCAN single point, 2 runs (30 atoms): 15 s (24 k-points) and 20 s (54 k-points) on 4 vCPUs (AMD EPYC).", "Together these used 2.2 vCPU-hours.", "Its runs, timed or not, include those on the perfect crystal."]}}